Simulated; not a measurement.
{"formula": "Bi3Te2Se", "space_group": "P-3m1", "property": "plasma frequency and Fermi velocity", "method": {"name": "r²SCAN+rVV10", "program": "The DFT code and BoltzTraP2 26.3.1", "known_error": "In our tests on 28 metals, its plasma frequencies missed the measured ones by 13% in the median and were mostly too high, most of all in the magnets Fe and FeSn, at 1.7 and 2.6 times the measured."}, "caution": "Some of these results are doubtful; see the notes after them.", "values": {"plasma_frequency_eV": null, "rms_fermi_velocity_1e5_m_per_s": null, "resistivity_times_mean_free_path_1e-16_ohm_m2": null}, "structure": {"cell": {"a": 4.358, "c": 24.228}, "sites": [["Bi", "2c", 0, 0, 0.1334], ["Bi", "2d", "1/3", "2/3", 0.3028], ["Bi", "2d", "1/3", "2/3", 0.5347], ["Te", "2d", "1/3", "2/3", 0.062], ["Te", "2d", "1/3", "2/3", 0.7814], ["Se", "2c", 0, 0, 0.3627]], "relaxed_in": "r²SCAN+rVV10", "starting_structure": "a calculated one from the Open Quantum Materials Database"}, "ground_state": {"method": "r²SCAN+rVV10", "program": "dft", "energy_above_hull_meV_per_atom": 26, "magnetic_order": "none"}, "notes_on_the_results": {"notes": ["BoltzTraP2 interpolated the bands from 10019 irreducible k-points. The sums over the Fermi surface are at 300 K, without spin–orbit coupling. The plasma frequency is Drude's, unscreened. All electrons are taken to have one mean free path λ, which isn't calculated. Correlations that make electrons heavier are left out. The figures below failed a check, so they are only a guide, and aren't given as values.", "The plasma frequency is 0.27 eV in the ab plane and 0.14 along c, with a root mean square of 0.23. The root-mean-square velocity is 2.36 × 10⁵ m/s. On their own k-mesh, these sums have 0.013 states per eV and atom at the Fermi level.", "The resistivity times λ is 1900 × 10⁻¹⁶ Ω m² in the ab plane and 4500 along c, with a harmonic mean of 2400. A product of over 999 isn't given as a value, since it is only rough, and the k-mesh's noise can make it far too low.", "With under 0.02 states per eV and atom at the Fermi level the sums are unsure, since the k-meshes may miss or misjudge such small pockets of carriers. The valence and conduction bands overlap by next to nothing, if at all, so the number of carriers depends strongly on the temperature.", "A plasma frequency under 0.2 eV may be mostly the k-mesh's noise.", "The remaining notes are on the crystal's structure and ground state.", "Another structure of this formula, one from OQMD in space group P-3m1 too but with its atoms arranged differently, lies 25 meV per atom below the crystal.", "The ground state's bands, in r²SCAN+rVV10, touch or overlap only slightly, and that functional can close a real gap.", "Spin–orbit coupling takes the ground state's density of states at the Fermi level from 0.02 to 0.04 per eV per atom."]}, "run_times": {"this_property": ["r²SCAN+rVV10 single point with band energies, 20 runs (12 atoms, 98 k-points): from 10 s (bands at 32 k-points) to 1.9 min (bands at 1,593 k-points) on 16 vCPUs (AMD EPYC), summing to 20 min.", "BoltzTraP2, band interpolation and Boltzmann transport, 5 runs (12 atoms): from 3 s (6 bands, 32 irreducible k-points) to 12 s (6 bands, 1,117 irreducible k-points) on 4 vCPUs (AMD EPYC), summing to 27 s.", "BoltzTraP2, band interpolation and Boltzmann transport, 2 runs (12 atoms, 6 bands): 40 s (3,186 irreducible k-points) and 9.0 min (10,019 irreducible k-points) on 32 vCPUs.", "Together these used 10 vCPU-hours."]}}